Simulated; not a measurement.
{"material": "amorphous Sn₇₅Mg₁₆Zn₉ oxide", "family": "amorphous oxide semiconductors", "design": {"base": "Sn", "second": "Zn", "second_percent": 9, "third": "Mg", "third_percent": 16, "fourth": null, "fourth_percent": 0}, "nominal_atomic_percent": {"Mg": 5.82, "O": 63.64, "Sn": 27.27, "Zn": 3.27}, "method": "One cell of this glass, which learned potentials quenched from the melt and DFT then relaxed. One cell's values scatter about the glass's. Springs kept the hot anions from pairing. So fast a quench leaves more disorder than a real glass has, and the composition may really crystallise or unmix. VASP then calculated the cells in r²SCAN+rVV10 at one k-point, without spin. A cell counts as relaxed if no force is over 0.15 eV/Å. A learned potential proposes how the ions follow a strain or a field, and directions in which it slides are pinned. That can leave one cell's modulus a fifth too high. The moduli are Voigt's averages, an upper bound. Neighbours are counted within 1.32 times the cation's usual distance to its three nearest anions, and their means are over the cations. The mean bond length averages each kind of bond's median. The formation energy is from the elements' crystals and molecules, whose runs had their own cutoff and k-meshes, with no correction. The electrons' responses are plain r²SCAN's. The spectrum is of independent electrons on a finer mesh, with the empty bands raised by HSE06's shift. Tauc's line is fitted where α is 30,000 to 200,000 per cm, and no gap is given where it ends well below the cells' lowest transitions. The index is at 633 nm, from ε∞ in a finite field, with that spectrum's dispersion.", "check_against_measurements": {"summary": "Against measurements on dense films and bulk glasses of oxides and oxynitrides, this method's mean error, and its root-mean-square error in a change, were: density 1% low and 5% (45 cases); Young's modulus 18% low and 21% (29 cases); index 1% high and 3% (34 cases); dielectric constant κ 3% low and 37% (76 cases); Tauc gap 13% low and 23% (31 cases, and 1 with no value). Over amorphous materials of all sorts, they were 1% high and 2% for 50 bond lengths, and 1% high and 13% for 53 coordination numbers. No formation energy or thermal conductivity was compared.", "properties": {"density": {"bar": "met", "least_change_taken_as_resolved": "12%"}, "Young's modulus": {"bar": "missed, with an error in a change of 21% (23% among films), against a bar of 11% and 64% for predicting no change", "least_change_taken_as_resolved": "26%"}, "refractive index": {"bar": "missed, with an error in a change of 4.1% among films, against a bar of 3.5% and 19% for predicting no change", "least_change_taken_as_resolved": "7%"}, "dielectric constant κ": {"bar": "missed, with an error in a change of 37% (45% among films), against a bar of 15% and 90% for predicting no change", "least_change_taken_as_resolved": "57%"}, "mean bond length": {"bar": "missed, with an error in a change of 2.7% among films, against a bar of 2% and 22% for predicting no change", "least_change_taken_as_resolved": "4%"}, "mean coordination number": {"bar": "missed, with an error in a change of 13% (15% among films), against a bar of 10% and 69% for predicting no change", "least_change_taken_as_resolved": "17%"}}}, "atoms_in_the_cell": {"Mg": 6, "O": 63, "Sn": 27, "Zn": 3}, "density_g_per_cm3": 6.103, "youngs_modulus_gpa": 133.141, "mean_coordination": 5.75, "mean_bond_length_angstrom": 2.067, "formation_energy_ev_per_atom": -1.901, "bulk_modulus_gpa": 111.902, "shear_modulus_gpa": 51.141, "failures": [], "structure_from_the_learned_potential": {"cubic_cell_side_angstrom": 10.743, "positions_angstrom": {"Mg": [[5.465, 0.926, 3.184], [10.349, 8.685, 0.382], [0.409, 1.376, 2.966], [10.105, 3.3, 5.859], [5.657, 5.386, 3.982], [7.13, 9.859, 8.798]], "O": [[2.955, 0.255, 7.113], [6.895, 6.403, 5.145], [8.787, 5.464, 8.673], [0.122, 10.248, 4.366], [3.509, 1.133, 9.657], [2.547, 9.244, 4.661], [9.163, 6.982, 1.088], [0.668, 1.751, 6.917], [7.618, 4.634, 2.989], [4.633, 8.08, 6.572], [2.9, 5.956, 0.706], [0.829, 1.186, 9.567], [5.583, 10.272, 4.965], [6.835, 2.116, 4.462], [9.524, 2.699, 9.561], [9.72, 7.98, 9.413], [8.811, 0.097, 9.306], [9.97, 7.412, 6.76], [4.778, 7.419, 10.562], [1.711, 7.049, 6.415], [3.414, 2.931, 6.795], [8.105, 10.041, 4.161], [0.989, 7.728, 1.553], [0.428, 9.69, 6.987], [2.202, 4.113, 2.947], [4.135, 5.062, 5.412], [9.32, 10.191, 1.18], [4.211, 2.529, 3.815], [6.395, 0.307, 10.359], [1.166, 9.339, 10.011], [7.725, 8.538, 6.225], [8.652, 2.653, 7.187], [9.861, 2.257, 1.412], [1.172, 10.477, 2.0], [10.48, 5.344, 3.253], [6.974, 7.453, 8.396], [7.209, 2.774, 10.503], [6.422, 0.335, 7.408], [7.402, 7.761, 3.007], [9.841, 2.352, 4.173], [4.906, 4.752, 2.317], [1.664, 3.603, 9.094], [6.788, 5.43, 10.504], [4.757, 7.346, 3.889], [7.238, 8.657, 0.129], [1.895, 2.112, 1.139], [0.462, 4.941, 0.404], [1.878, 6.798, 3.801], [1.795, 1.618, 4.434], [5.014, 9.369, 8.933], [9.315, 5.168, 5.699], [1.117, 4.303, 5.634], [3.416, 9.55, 0.779], [6.772, 4.802, 7.204], [5.714, 2.903, 8.449], [4.709, 1.513, 1.403], [7.473, 1.229, 2.071], [10.109, 7.766, 4.103], [2.176, 7.165, 9.024], [4.192, 3.71, 10.736], [9.063, 0.214, 6.428], [5.811, 9.824, 2.236], [4.244, 5.569, 8.554]], "Sn": [[3.644, 3.102, 1.945], [8.073, 6.388, 6.82], [0.619, 8.123, 8.237], [3.296, 7.311, 5.226], [4.871, 4.252, 7.189], [8.275, 2.747, 3.126], [5.324, 9.42, 0.303], [1.159, 8.856, 3.211], [5.292, 2.013, 10.245], [7.741, 3.702, 8.721], [2.716, 3.39, 4.869], [8.123, 6.883, 10.085], [4.959, 5.526, 0.515], [1.596, 0.089, 5.687], [8.457, 1.203, 0.253], [1.337, 5.71, 2.029], [4.921, 7.444, 8.485], [0.3, 6.116, 5.241], [7.773, 9.585, 2.183], [9.54, 9.181, 5.563], [6.307, 8.339, 4.74], [2.074, 0.192, 0.216], [2.326, 1.916, 8.2], [0.439, 3.034, 10.692], [7.258, 0.636, 5.67], [8.76, 6.282, 2.906], [9.84, 1.209, 8.062]], "Zn": [[2.516, 7.916, 0.096], [2.272, 5.324, 9.542], [4.721, 10.268, 7.02]]}}, "structure_relaxed_by_dft": {"cubic_cell_side_angstrom": 10.742, "positions_angstrom": {"Mg": [[5.717, 1.099, 3.193], [10.471, 8.711, 0.415], [0.544, 1.488, 2.872], [10.234, 3.234, 5.898], [5.611, 5.613, 4.038], [7.079, 9.875, 8.857]], "O": [[2.951, 0.313, 7.087], [7.483, 5.755, 4.709], [8.763, 5.442, 8.659], [0.042, 10.109, 4.524], [3.557, 1.162, 9.696], [2.513, 9.245, 4.734], [9.032, 7.22, 1.246], [0.639, 1.804, 6.892], [7.897, 4.448, 2.234], [4.365, 8.195, 6.793], [2.883, 5.934, 0.752], [0.875, 1.176, 9.552], [5.686, 10.627, 4.962], [6.959, 2.326, 4.499], [9.65, 2.75, 9.253], [9.795, 7.9, 9.525], [8.757, 0.105, 9.317], [9.696, 7.695, 6.803], [4.714, 7.472, 10.648], [1.489, 7.173, 6.445], [3.455, 2.96, 6.815], [8.078, 9.683, 3.773], [0.998, 7.694, 1.62], [0.404, 9.963, 7.332], [2.207, 4.077, 2.953], [4.124, 5.236, 5.517], [9.274, 10.125, 1.113], [4.297, 2.601, 3.852], [6.401, 0.311, 10.462], [1.232, 9.373, 10.078], [7.359, 8.204, 5.802], [8.484, 2.451, 7.075], [9.922, 2.149, 1.279], [1.108, 10.452, 2.072], [10.447, 5.281, 3.288], [7.01, 7.498, 8.301], [7.314, 2.721, 10.414], [6.272, 0.403, 7.567], [6.98, 7.393, 2.787], [9.962, 2.352, 4.146], [4.931, 4.833, 2.402], [1.768, 3.6, 9.134], [6.727, 5.501, 10.432], [4.748, 7.456, 4.113], [7.161, 8.62, 10.691], [1.905, 2.118, 1.169], [0.421, 4.913, 0.422], [1.899, 6.771, 3.874], [1.848, 1.552, 4.439], [5.008, 9.411, 9.031], [9.586, 5.107, 6.103], [1.224, 4.301, 5.623], [3.395, 9.587, 0.933], [6.746, 4.843, 7.124], [5.738, 2.977, 8.45], [4.762, 1.531, 1.439], [7.464, 1.351, 2.117], [10.034, 7.65, 4.093], [2.044, 7.163, 9.056], [4.284, 3.746, 0.057], [8.827, 0.017, 6.425], [5.959, 9.729, 2.26], [4.228, 5.637, 8.632]], "Sn": [[3.698, 3.127, 1.969], [8.041, 6.346, 6.656], [0.542, 8.149, 8.197], [3.232, 7.332, 5.388], [4.834, 4.344, 7.257], [8.401, 2.782, 3.089], [5.257, 9.48, 0.355], [1.117, 8.831, 3.285], [5.346, 2.053, 10.258], [7.813, 3.661, 8.661], [2.757, 3.334, 4.876], [8.145, 6.85, 10.015], [4.973, 5.585, 0.593], [1.512, 0.076, 5.743], [8.393, 1.091, 0.346], [1.306, 5.673, 2.053], [4.982, 7.485, 8.563], [0.318, 6.058, 5.183], [7.893, 8.961, 1.857], [9.202, 9.093, 5.373], [6.192, 8.808, 4.237], [2.08, 0.219, 0.283], [2.369, 1.915, 8.216], [0.404, 3.02, 10.601], [7.191, 1.132, 6.025], [8.594, 6.12, 3.02], [9.941, 0.972, 8.043]], "Zn": [[2.515, 7.924, 0.115], [2.221, 5.359, 9.59], [4.674, 10.232, 7.032]]}}, "run_times": ["melt and quench on the learned potential PET-MAD-S 1.6 (with VASP's single points, to correct its pressure), 6 runs (99 atoms): 2,685 to 6,058 s each on 16 vCPUs (AMD EPYC).", "r²SCAN+rVV10 relaxation in VASP, 6 runs (99 atoms): 577 to 3,827 s each on 16 vCPUs (AMD EPYC, Intel Xeon).", "r²SCAN response to a field in VASP, 4 runs (99 atoms): 1,817 to 2,762 s each on 16 vCPUs (AMD EPYC, Intel Xeon).", "r²SCAN+rVV10 force constants in VASP, 4 runs (99 atoms): 1,299 to 2,033 s each on 16 vCPUs (AMD EPYC, Intel Xeon).", "r²SCAN+rVV10 elastic constants in VASP, 6 runs (99 atoms): 2,074 to 2,770 s each on 16 vCPUs (AMD EPYC, Intel Xeon).", "HSE06 levels in VASP, 4 runs (99 atoms): 206 to 284 s each on 16 vCPUs (AMD EPYC, Intel Xeon).", "r²SCAN optical spectrum in VASP, 4 runs (99 atoms): 1,184 to 2,299 s each on 16 vCPUs (AMD EPYC, Intel Xeon)."]}